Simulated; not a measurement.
{"material": "A free film of polar orthorhombic (Pca2₁) ZrO2 with (100) faces, 7 layers of cations thick, at its crystal's own lattice, bare", "series": ["A free film of polar orthorhombic (Pca2₁) ZrO2 with (100) faces, at its crystal's own lattice, bare. What changes is the thickness.", "A free film of a compound in the phase polar orthorhombic (Pca2₁) with (100) faces, 7 layers of cations thick, at its crystal's own lattice, bare. What changes is the compound.", "A free film of ZrO2 with faces that come from the fluorite cube's {100}, 7 layers of cations thick, at its crystal's own lattice, bare. What changes is the phase and its face."], "method": "Plane-wave PAW DFT in VASP 6.6.1, with static nuclei and a 600 eV cutoff, on a neutral periodic film of Zr14O28 with 14 Å of vacuum and a dipole correction. It was cut from the crystal's r²SCAN+rVV10 structure (indexed on a cell of 5.273, 5.062 and 5.085 Å at 90.0°, 90.0° and 90.0°), with a face of 5.062 × 5.085 Å at 90.0°. Energies are on a 2×2 k-mesh that is shifted off Γ. Levels are on a 2×2 one with Γ, which can miss a band's edge, and so are HSE06's energies, as differences from r²SCAN+rVV10's. One-shot HSE06 is HSE06's energy and levels on r²SCAN+rVV10's orbitals, without self-consistency. There is no vibrational energy, substrate or electrode. The learned potential PET-MAD, with an electrostatic term of ours, relaxed 157 arrangements of a face on 1 cut between the layers of cations, with the inside held, and then 10 whole films. It also relaxed 12 starts made from the forms that like films take at another thickness or strain, in a smaller cell or in a like compound. With steps from PET-MAD, r²SCAN+rVV10 relaxed 1 structure. No larger cell was searched, and no other phase unless this film or a like one fell into it. Every atom was free, with no symmetry. The other functionals' values are single points on that structure and on its crystal's. By our own marks, a film keeps its phase if at most a twentieth of its middle layers' bonds break, as few are new, and as vectors they lie within 0.35 Å of the crystal's on average. A bond that moves by over 1.2 Å counts as broken.", "known_errors": ["r²SCAN+rVV10's bare surface energies, as means over Wulff shapes, against 17 measured on oxides, nearly all by calorimetry on powders: 28% off on average (our mark is 25%), and 7 are too large in size; the changes between them are 79% off (mark 50%), and 37 of 49 go the right way. This missed our marks. The measurements disagree too: monoclinic ZrO2 has 3.45 J/m² by its heat of solution (Radha et al., 2009), and 1.93 by that of adsorbing water (Drazin and Castro, 2015).", "r²SCAN+rVV10's shifts of the outer atoms, against 18 from diffraction on TiO2, Al2O3, MgO and ZnO: 64% off on average (our mark is 40%), and 12 are too large in size; 16 of 18 have the right sign. This missed our marks.", "The crystals' ionisation energies in HSE06, one-shot or self-consistent, against 9 from photoemission on oxides and GaN: 7% off on average (our mark is 10%), and 3 are too large in size; the changes between them are 71% off (mark 50%), and 24 of 27 go the right way. This missed our marks.", "A search with twice the effort, from another seed, found a lower form, by over 0.02 J/m², in 0 of 40 bare films that keep their phase. The largest gain was 0.00 J/m², or 0% of their mean surface energy.", "The records give the forms so found, but a film with no such start may have missed as much.", "In PBEsol, Quantum ESPRESSO's energies for each area differ from VASP's by 1.1% on average, in 82 of our bare films.", "On average over the 319 of our bare ZrO2 films that had both, one-shot HSE06 differs from self-consistent HSE06 by 0.2% in the energy for each area, +0.05 eV (+0.6%) in the ionisation energy and +0.12 eV (+2.4%) in the gap."], "thickness_at_the_crystal's_density_nm": 1.85, "r²SCAN+rVV10_phase": "Of the 56 bonds that its middle has as cut, it has broken 0, and it has made 0 new. As vectors they lie 0.10 Å from the crystal's. The coordination there is 6.5. So it keeps its phase.", "energies": {"about": "The film's energy over that of its crystal, for the area of its two faces, so it's their mean.", "surface_energy_J_per_m2": {"r²SCAN+rVV10": 1.77, "r²SCAN": 1.508, "PBEsol": 1.459, "LDA": 1.739, "one-shot HSE06": 1.376, "HSE06": 1.376, "spread_as_percent_of_the_main_value": 22}, "the_compound's_usual_phase": "monoclinic (P2₁/c)", "the_film's_energy_over_that_phase's_crystal_meV_per_cation": {"r²SCAN+rVV10": 441.0, "r²SCAN": 396.1, "PBEsol": 387.1, "LDA": 439.3, "one-shot HSE06": 378.1, "HSE06": 378.5}, "its_own_crystal's_part_of_that_meV_per_cation": {"r²SCAN+rVV10": 34.8, "r²SCAN": 50.0, "PBEsol": 52.3, "LDA": 40.1, "one-shot HSE06": 62.4, "HSE06": 62.7}}, "r²SCAN+rVV10_stress": {"about": "The film's stress beyond its crystal's, as the mean of its two faces. It's positive where a face would shrink, and x is along the cell's first axis.", "surface_stress_N_per_m": {"xx": 0.82, "yy": 0.8, "xy": 0.03}}, "r²SCAN+rVV10_polarisation": {"cations'_mean_shift_against_the_anions_along_x_y_and_the_normal_A": {"in_the_crystal": [0.0, -0.289, 0.0], "in_the_film's_middle": [0.0, -0.247, 0.0]}, "about_that_shift": "The film's is the crystal's, plus the mean change in each middle cation's offset from the centre of the 8 anions that are its nearest in the unstrained crystal. ", "that_shift_in_the_middle_along_the_crystal's_as_percent_of_it": 85}, "levels_eV": {"the_top's_vacuum_over_the_bottom's": {"r²SCAN+rVV10": 0.01, "r²SCAN": 0.01, "PBEsol": 0.01, "LDA": 0.01, "HSE06": 0.01}, "about_the_edges": "Against the vacuum beside each face. The film's own edges are its last filled and first empty levels, wherever in the film they lie. The crystal's edges are those of the bulk, placed by the mean potential at the middle layers' cations, so they leave out surface states and confinement.", "the_film's_own_edges": {"r²SCAN+rVV10": {"top": {"ionisation_energy": 7.58, "electron_affinity": 3.57}, "bottom": {"ionisation_energy": 7.57, "electron_affinity": 3.56}, "gap": 4.01}, "one-shot HSE06": {"top": {"ionisation_energy": 8.34, "electron_affinity": 3.13}, "bottom": {"ionisation_energy": 8.33, "electron_affinity": 3.12}, "gap": 5.22}, "HSE06": {"top": {"ionisation_energy": 8.3, "electron_affinity": 3.2}, "bottom": {"ionisation_energy": 8.29, "electron_affinity": 3.19}, "gap": 5.1}}, "the_crystal's_edges": {"r²SCAN+rVV10": {"top": {"ionisation_energy": 7.8, "electron_affinity": 3.42}, "bottom": {"ionisation_energy": 7.79, "electron_affinity": 3.41}, "gap": 4.38}, "one-shot HSE06": {"top": {"ionisation_energy": 8.54, "electron_affinity": 2.94}, "bottom": {"ionisation_energy": 8.53, "electron_affinity": 2.93}, "gap": 5.61}, "HSE06": {"top": {"ionisation_energy": 8.55, "electron_affinity": 3.05}, "bottom": {"ionisation_energy": 8.54, "electron_affinity": 3.04}, "gap": 5.51}}}, "r²SCAN+rVV10_structure": {"about": "Coordinations are Hoppe's effective ones, with their weighted bond lengths. An anion's charge is Bader's, with its hydrogens'. A face's anions are those down to 1.2 Å under its outer layer of cations.", "space_group_within_0.05_A": "P2_1", "its_cut_leaves_two_like_faces": true, "the_crystal": {"coordination": 6.8, "bond_A": 2.148, "bader_charge_e": 2.68, "anions": ["4 O on 3 cations at 2.12 Å, -1.33 e", "4 O on 4 cations at 2.19 Å, -1.35 e"]}, "layers_of_cations_from_the_top": {"coordination": [4.8, 6.1, 6.5, 6.6, 6.5, 6.1, 4.8], "bond_A": [2.057, 2.121, 2.137, 2.14, 2.137, 2.121, 2.057], "bader_charge_e": [2.6, 2.67, 2.68, 2.68, 2.68, 2.67, 2.6]}, "spacings_between_them_A": [2.669, 2.658, 2.649, 2.649, 2.658, 2.67], "their_changes_from_the_crystal's_percent": [1.2, 0.8, 0.5, 0.5, 0.8, 1.3], "each_face's_anions_and_any_foreign_ones_inside": {"top": ["2 O on 2 cations at 2.02 Å, -1.27 e", "1 O on 3 cations at 2.10 Å, -1.32 e", "1 O on 4 cations at 2.24 Å, -1.35 e"], "bottom": ["2 O on 2 cations at 2.02 Å, -1.27 e", "1 O on 3 cations at 2.10 Å, -1.32 e", "1 O on 4 cations at 2.24 Å, -1.35 e"]}, "cell_A": [[5.062, 0.0, 0.0], [0.0, 5.085, 0.0], [0.0, 0.0, 32.0]], "fractional_positions": {"O": "0.5085 0.0030 0.7808; 0.9994 0.5312 0.7757; 0.0400 0.0664 0.7242; 0.5202 0.5066 0.7174; 0.5216 0.0087 0.6994; 0.0452 0.5801 0.6905; 0.9448 0.0950 0.6416; 0.4728 0.5086 0.6307; 0.4702 0.0095 0.6184; 0.9436 0.6003 0.6064; 0.0619 0.1048 0.5595; 0.5329 0.5097 0.5464; 0.5337 0.0100 0.5365; 0.0620 0.6065 0.5231; 0.9383 0.1065 0.4769; 0.4666 0.5098 0.4635; 0.4674 0.0095 0.4536; 0.9385 0.6047 0.4406; 0.0567 0.0999 0.3936; 0.5302 0.5093 0.3816; 0.5274 0.0083 0.3693; 0.0555 0.5946 0.3584; 0.9550 0.0796 0.3095; 0.4789 0.5080 0.3006; 0.4800 0.0058 0.2826; 0.9605 0.5656 0.2758; 0.0009 0.0301 0.2243; 0.4918 0.5018 0.2192", "Zr": "0.7450 0.2549 0.7516; 0.2594 0.7660 0.7469; 0.2622 0.2571 0.6699; 0.7402 0.7601 0.6617; 0.7362 0.2569 0.5874; 0.2650 0.7587 0.5782; 0.2650 0.2576 0.5047; 0.7353 0.7576 0.4953; 0.7353 0.2585 0.4218; 0.2642 0.7566 0.4126; 0.2599 0.2596 0.3383; 0.7380 0.7566 0.3301; 0.7410 0.2652 0.2531; 0.2555 0.7539 0.2484"}}, "run_times": ["a crystal's r²SCAN+rVV10 relaxation in VASP, with steps from PET-MAD, 2 runs (12 atoms): 274 to 1,361 s each on 16 vCPUs (AMD EPYC).", "a search of the faces with the learned potential PET-MAD, 2 runs (42 atoms): 140 to 209 s each on 16 vCPUs (AMD EPYC, Intel Xeon).", "a film's r²SCAN+rVV10 relaxation in VASP, with steps from PET-MAD (42 atoms): 995 s on 16 vCPUs (AMD EPYC).", "relaxations with the learned potential PET-MAD (42 atoms): 42 s on 8 vCPUs (Intel Xeon).", "a film's single points in VASP, in r²SCAN+rVV10, r²SCAN, PBEsol and the LDA, with Bader's charges by critic2 (42 atoms): 813 s on 16 vCPUs (AMD EPYC).", "a film's one-shot HSE06 single point in VASP, after one in r²SCAN+rVV10 (42 atoms): 458 s on 16 vCPUs (Intel Xeon).", "a film's HSE06 single point in VASP, after one in r²SCAN+rVV10 (42 atoms): 3,425 s on 32 vCPUs (AMD EPYC).", "a crystal's single points in VASP, in r²SCAN+rVV10, r²SCAN, PBEsol and the LDA, with Bader's charges by critic2 (12 atoms): 202 s on 8 vCPUs (AMD EPYC).", "a crystal's one-shot HSE06 single point in VASP, after one in r²SCAN+rVV10, 3 runs (12 atoms): 118 to 197 s each on 8 vCPUs (AMD EPYC).", "a crystal's HSE06 single point in VASP, after one in r²SCAN+rVV10 (12 atoms): 620 s on 16 vCPUs (AMD EPYC).", "a crystal's single points in VASP, in r²SCAN+rVV10, r²SCAN, PBEsol and the LDA, with Bader's charges by critic2, 2 runs (12 atoms): 179 to 240 s each on 16 vCPUs (AMD EPYC).", "a crystal's HSE06 single point in VASP, after one in r²SCAN+rVV10, 2 runs (12 atoms): 1,148 to 1,197 s each on 32 vCPUs (AMD EPYC)."]}